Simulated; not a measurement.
{"subject": "A step of wet etching: the Si–O bond of Si(CH₃)F₂–OSiH₃, attacked in water by H₃PO₄, with 3 further water molecules", "context": "The cluster is a free molecule that stands for one site of a low-k organosilicate, with no lattice to hold it. The etchant is met in hot phosphoric acid. Clusters and etchants are crossed systematically, so this needn't be a workable etch, and one step's rate isn't a film's etch rate.", "cluster_smiles": "C[Si:1](F)(F)[O:2][SiH3]", "etchant_smiles": "[OH:3]P(O)(O)=O", "numbered_atoms": "1 is the centre, 2 leaves it, and 3 or an atom like it attacks. Protons on N, O, S and halogens are free to move, so the names are of the starting forms.", "total_charge": 0, "method": {"search": "A learned potential (OrbMol-v2), with a correction for the solvent that we fitted to DFT, searched at random for the complexes, intermediates and saddles, with protons passing directly or by way of the other molecules. It kept only paths on which the named etchant breaks the named bond, though a water may bind the centre too, and which leave the cluster's other bonds whole. So an attack by another of the molecules, on another bond or on a capping group may be faster. Most of that search ran on a quicker network that we taught to copy the potential, which then refined the lowest. All structures are closed shells, so no path by way of radicals, or of the solid's own electrons and holes, was searched.", "structures_and_vibrations": "B3LYP-D4 in PySCF, in a C-PCM continuum of water with SMD's radii (but at least 2 Å for metals), then converged the lowest candidates, followed each saddle downhill to both its ends by relaxations in short steps, and gave the vibrations, by differences of its forces. Its basis is def2-SVP on H to F, and def2-TZVP on heavier atoms without the main groups' f functions, with diffuse functions on N, chalcogens and halogens. Every structure, vibration and energy here is from DFT or beyond. ", "energies": "Final energies are single points by PySCF, in the def2-TZVPD basis with density fitting, in SMD's continuum of water at 25 °C, with SMD18's radii for Br and I and at least 2 Å for each metal. Elements past Kr have def2's scalar-relativistic core potentials, and there is no other relativity, no spin–orbit coupling and no counterpoise correction. The second continuum is C-PCM, with 1.2 times the van der Waals radii (1.32 Å for H, and at least 2.4 Å for metals) and no surface tensions. The values in a vacuum are on the same structures. There most ions with two or more negative charges don't bind their last electrons, which only the basis holds in. CCSD(T) is a composite estimate of its basis limit in a vacuum, with ωB97M-V's solvation energy added: Hartree–Fock in quadruple zeta, MP2's correlation extrapolated from triple and quadruple zeta (both by PySCF), and Psi4's DLPNO-CCSD(T) less its local MP2 in triple zeta, with its normal cut-offs, but for a tight one on pairs and looser ones on triples. The bases are jun-cc-pV(n+d)Z for H, B to F and Al to Cl, cc-pwCVnZ for the d block, and aug-cc-pwCVnZ less its highest diffuse shell for the heavier p block, with core potentials from Cu on. The d block's outer cores and the heavier p block's d shells are correlated, and other cores are frozen. On 14 small reactions of ours, the local approximation was 0.014 eV (0.6% of their mean size) from canonical CCSD(T) on average, and at most 0.04 eV (3%), and bound every complex a little too weakly.", "charges_and_bond_orders": "Charges, Wiberg's bond orders (both in intrinsic atomic orbitals) and frontier levels are ωB97M-V's in SMD. Atoms are numbered by their lines in that point's own structure, and angles are in degrees.", "free_energies": "A free energy adds to each method's energy the zero-point and thermal terms of a rigid rotor and harmonic oscillator, with Grimme's free-rotor entropy for soft modes, at 1 mol/L. Each state is the lowest arrangement that was found for it, with no symmetry number or entropy of conformers, so values are for one bond. Changes of conformer and of hydrogen bonds, the moves of protons away from an intermediate's centre or within the reactants' and products' complexes, and a metal's uptake of water are all taken to be fast.", "barriers_and_rates": "The barrier is the largest rise in free energy along the path, from the separate reactants, their complex, or any intermediate that is reached before that rise's top. B3LYP-D4, with estimated thermal terms, judges which minima off the path are so reached. But where such a minimum seemed deep enough to raise the barrier, and its way in lay within about 30 kJ/mol of that top, ωB97M-V at 25 °C settles it for all methods. Every method's barrier is along the path that is lowest by ωB97M-V, which needn't be its own lowest. Rates are Eyring's, with no tunnelling or recrossing. The continuum is that of pure water at 25 °C at every temperature, which is a rough stand-in for a hot or concentrated bath, and its own entropy is counted in the energy. Bringing molecules together costs a gas's entropy here, so a barrier from the separate reactants probably grows too fast with temperature, by roughly 15 kJ/mol in 100 K, and these rates give no reliable activation energy."}, "known_errors": "These calculations missed their check against measurements, in every method. On 31 measured rates of molecules in water, ωB97M-V's barriers are 13 kJ/mol (17%) off on average, which is over a hundredfold in rate. It orders 49 of 53 clearly different pairs of molecules' rates rightly, but its differences are about as far off as the measured ones are large. Against 19 etch rates of Si, Ge and their compounds, each taken as one site's barrier, it's 27 kJ/mol (30%) off, and orders only 16 of 21 clear pairs rightly, so it doesn't predict selectivities. Its 22 activation energies are 30 kJ/mol (51%) too low on average. No molecule tested an oxidation, fluoride's attack on Si, or any bond of Si or Ge but Si–O, and nothing tested HfO₂, ZrO₂, a low-k film or any III–V compound but AlN. For Si–O bonds, ωB97M-V's barriers are 13 kJ/mol (19%) too high on average for four methylsiloxanes with H₃O⁺ and OH⁻, but 30 (30%) too low against six etch rates of silica. In our own tests, three new searches in place of the one, with an earlier and less thorough way of following them up, moved 102 barriers by 4 kJ/mol (6%) on average, 13 of them by over 10, and by at most 26. Converging and vibrating the structures again in a triple-zeta basis on every atom moved 21 smaller cases' barriers by 1.2 kJ/mol (1.4%) on average, and by at most 4. The forces leave out the grid's response. Adding it, on a finer grid, moved 34 structures' free energies by 0.3 kJ/mol on average (0.4% of a typical barrier), and by at most 3.", "separate_reactants": {"about": "The zero of every level is the cluster alone at 1 mol/L, and the etchant together with its waters at 1 mol/L, each in the continuum.", "cluster": {"centre": "Si2", "centre's_charge": 1.97, "centre's_neighbours": [{"atoms": "Si2–O5", "group": "O(Si), which leaves", "length_ang": 1.605, "bond_order": 0.78, "charge": -1.02, "hydrogen_bonds_accepted": 0}, {"atoms": "Si2–C1", "group": "CH₃", "length_ang": 1.823, "bond_order": 0.83, "charge": -0.95, "angle_from_the_leaving_atom": 114}, {"atoms": "Si2–F3", "group": "F", "length_ang": 1.613, "bond_order": 0.63, "charge": -0.58, "hydrogen_bonds_accepted": 0, "angle_from_the_leaving_atom": 108}, {"atoms": "Si2–F4", "group": "F", "length_ang": 1.613, "bond_order": 0.63, "charge": -0.58, "hydrogen_bonds_accepted": 0, "angle_from_the_leaving_atom": 108}], "highest_filled_eV": -11.465, "lowest_empty_eV": 0.799}, "etchant_with_its_waters": {"molecules": "H₃PO₄ + 3 H₂O", "highest_filled_eV": -11.023, "imaginary_modes_counted_as_real_per_cm": ["14i"]}}, "mechanism": "associative: the centre takes a new group, and the bond breaks afterwards", "lowest_path_found": [{"point": "the reactants' complex", "molecules": "Si₂CH₆OF₂ + H₃PO₄ + 3 H₂O", "free_energy_at_25_C_kJ_per_mol": {"ωB97M-V": 31.4, "PBE0-D3(BJ)": 30.8, "r²SCAN-D4": 29.7, "LC-ωPBE-D3(BJ)": 31.2, "ωB97M-V in C-PCM": 39.3}, "energy_without_thermal_terms_by_ωB97M-V_kJ_per_mol": -28.2, "centre": "Si2", "centre's_charge": 1.95, "centre's_neighbours": [{"atoms": "Si2–O5", "group": "O(Si), which leaves", "length_ang": 1.621, "bond_order": 0.75, "charge": -1.01, "hydrogen_bonds_accepted": 1}, {"atoms": "Si2–C1", "group": "CH₃", "length_ang": 1.821, "bond_order": 0.84, "charge": -0.95, "angle_from_the_leaving_atom": 115}, {"atoms": "Si2–F3", "group": "F", "length_ang": 1.612, "bond_order": 0.64, "charge": -0.58, "hydrogen_bonds_accepted": 0, "angle_from_the_leaving_atom": 107}, {"atoms": "Si2–F4", "group": "F", "length_ang": 1.609, "bond_order": 0.64, "charge": -0.58, "hydrogen_bonds_accepted": 0, "angle_from_the_leaving_atom": 109}]}, {"point": "saddle 1", "what": "Between the two ends of its descents, Si2–O11 forms.", "unstable_mode_per_cm": "111i", "that_mode_mostly_changes": ["Si2–O11"], "free_energy_at_25_C_kJ_per_mol": {"ωB97M-V": 52.0, "PBE0-D3(BJ)": 55.4, "r²SCAN-D4": 51.6, "LC-ωPBE-D3(BJ)": 55.4, "ωB97M-V in C-PCM": 53.5}, "energy_without_thermal_terms_by_ωB97M-V_kJ_per_mol": -18.7, "centre": "Si2", "centre's_charge": 1.88, "centre's_neighbours": [{"atoms": "Si2–O5", "group": "O(Si), which leaves", "length_ang": 1.643, "bond_order": 0.71, "charge": -1.0, "hydrogen_bonds_accepted": 1}, {"atoms": "Si2–C1", "group": "CH₃", "length_ang": 1.841, "bond_order": 0.84, "charge": -0.92, "angle_from_the_leaving_atom": 120}, {"atoms": "Si2–F3", "group": "F", "length_ang": 1.632, "bond_order": 0.61, "charge": -0.57, "hydrogen_bonds_accepted": 1, "angle_from_the_leaving_atom": 114}, {"atoms": "Si2–F4", "group": "F", "length_ang": 1.662, "bond_order": 0.56, "charge": -0.62, "hydrogen_bonds_accepted": 0, "angle_from_the_leaving_atom": 98}, {"atoms": "Si2–O11", "group": "O(P)", "length_ang": 2.233, "bond_order": 0.23, "charge": -1.01, "hydrogen_bonds_accepted": 0, "angle_from_the_leaving_atom": 85}]}, {"point": "intermediate 1", "what": "an adduct", "molecules": "Si₂CH₉PO₅F₂ + 3 H₂O", "free_energy_at_25_C_kJ_per_mol": {"ωB97M-V": 47.8, "PBE0-D3(BJ)": 48.8, "r²SCAN-D4": 44.4, "LC-ωPBE-D3(BJ)": 48.7, "ωB97M-V in C-PCM": 48.6}, "energy_without_thermal_terms_by_ωB97M-V_kJ_per_mol": -21.5, "centre": "Si2", "centre's_charge": 1.86, "centre's_neighbours": [{"atoms": "Si2–O5", "group": "O(Si), which leaves", "length_ang": 1.67, "bond_order": 0.68, "charge": -1.0, "hydrogen_bonds_accepted": 1}, {"atoms": "Si2–C1", "group": "CH₃", "length_ang": 1.853, "bond_order": 0.81, "charge": -0.92, "angle_from_the_leaving_atom": 122}, {"atoms": "Si2–F3", "group": "F", "length_ang": 1.654, "bond_order": 0.58, "charge": -0.58, "hydrogen_bonds_accepted": 1, "angle_from_the_leaving_atom": 117}, {"atoms": "Si2–F4", "group": "F", "length_ang": 1.707, "bond_order": 0.51, "charge": -0.64, "hydrogen_bonds_accepted": 0, "angle_from_the_leaving_atom": 92}, {"atoms": "Si2–O11", "group": "O(P)", "length_ang": 1.913, "bond_order": 0.4, "charge": -0.97, "hydrogen_bonds_accepted": 0, "angle_from_the_leaving_atom": 89}]}, {"point": "saddle 2", "what": "Between the two ends of its descents, H25 moves from O12 to O5.", "unstable_mode_per_cm": "442i", "that_mode_mostly_changes": ["O5–H25", "O12–H25"], "free_energy_at_25_C_kJ_per_mol": {"ωB97M-V": 68.4, "PBE0-D3(BJ)": 62.2, "r²SCAN-D4": 56.3, "LC-ωPBE-D3(BJ)": 64.8, "ωB97M-V in C-PCM": 71.2}, "energy_without_thermal_terms_by_ωB97M-V_kJ_per_mol": 1.8, "centre": "Si2", "centre's_charge": 1.88, "centre's_neighbours": [{"atoms": "Si2–O5", "group": "O(Si), which leaves", "length_ang": 1.856, "bond_order": 0.45, "charge": -0.93, "hydrogen_bonds_accepted": 1}, {"atoms": "Si2–C1", "group": "CH₃", "length_ang": 1.854, "bond_order": 0.8, "charge": -0.93, "angle_from_the_leaving_atom": 92}, {"atoms": "Si2–F3", "group": "F", "length_ang": 1.646, "bond_order": 0.6, "charge": -0.58, "hydrogen_bonds_accepted": 0, "angle_from_the_leaving_atom": 86}, {"atoms": "Si2–F4", "group": "F", "length_ang": 1.726, "bond_order": 0.49, "charge": -0.61, "hydrogen_bonds_accepted": 1, "angle_from_the_leaving_atom": 172}, {"atoms": "Si2–O11", "group": "O(P)", "length_ang": 1.691, "bond_order": 0.62, "charge": -0.96, "hydrogen_bonds_accepted": 0, "angle_from_the_leaving_atom": 89}], "other_changing_bonds": [{"atoms": "O5–H25", "length_ang": 1.25, "bond_order": 0.37}, {"atoms": "O12–H25", "length_ang": 1.169, "bond_order": 0.46}]}, {"point": "intermediate 2", "what": "an adduct", "molecules": "Si₂CH₉PO₅F₂ + 3 H₂O", "free_energy_at_25_C_kJ_per_mol": {"ωB97M-V": 60.7, "PBE0-D3(BJ)": 61.7, "r²SCAN-D4": 57.5, "LC-ωPBE-D3(BJ)": 61.1, "ωB97M-V in C-PCM": 63.4}, "energy_without_thermal_terms_by_ωB97M-V_kJ_per_mol": -11.0, "centre": "Si2", "centre's_charge": 1.88, "centre's_neighbours": [{"atoms": "Si2–O5", "group": "OH(Si), which leaves", "length_ang": 2.028, "bond_order": 0.32, "charge": -0.85, "hydrogen_bonds_accepted": 0}, {"atoms": "Si2–C1", "group": "CH₃", "length_ang": 1.842, "bond_order": 0.83, "charge": -0.92, "angle_from_the_leaving_atom": 89}, {"atoms": "Si2–F3", "group": "F", "length_ang": 1.631, "bond_order": 0.61, "charge": -0.57, "hydrogen_bonds_accepted": 0, "angle_from_the_leaving_atom": 82}, {"atoms": "Si2–F4", "group": "F", "length_ang": 1.687, "bond_order": 0.53, "charge": -0.61, "hydrogen_bonds_accepted": 1, "angle_from_the_leaving_atom": 172}, {"atoms": "Si2–O11", "group": "O(P)", "length_ang": 1.661, "bond_order": 0.66, "charge": -0.97, "hydrogen_bonds_accepted": 0, "angle_from_the_leaving_atom": 86}]}, {"point": "saddle 3", "what": "Between the two ends of its descents, Si2–O5 breaks.", "unstable_mode_per_cm": "102i", "that_mode_mostly_changes": ["Si2–O5"], "free_energy_at_25_C_kJ_per_mol": {"ωB97M-V": 59.9, "PBE0-D3(BJ)": 61.7, "r²SCAN-D4": 57.7, "LC-ωPBE-D3(BJ)": 62.3, "ωB97M-V in C-PCM": 62.9}, "energy_without_thermal_terms_by_ωB97M-V_kJ_per_mol": -10.3, "note": "By ωB97M-V, with the thermal terms, it lies under a neighbouring minimum, and so is no barrier from that side.", "centre": "Si2", "centre's_charge": 1.9, "centre's_neighbours": [{"atoms": "Si2–O5", "group": "OH(Si), which leaves", "length_ang": 2.261, "bond_order": 0.21, "charge": -0.88, "hydrogen_bonds_accepted": 0}, {"atoms": "Si2–C1", "group": "CH₃", "length_ang": 1.835, "bond_order": 0.85, "charge": -0.92, "angle_from_the_leaving_atom": 84}, {"atoms": "Si2–F3", "group": "F", "length_ang": 1.618, "bond_order": 0.63, "charge": -0.56, "hydrogen_bonds_accepted": 0, "angle_from_the_leaving_atom": 79}, {"atoms": "Si2–F4", "group": "F", "length_ang": 1.659, "bond_order": 0.56, "charge": -0.6, "hydrogen_bonds_accepted": 1, "angle_from_the_leaving_atom": 172}, {"atoms": "Si2–O11", "group": "O(P)", "length_ang": 1.645, "bond_order": 0.69, "charge": -0.97, "hydrogen_bonds_accepted": 0, "angle_from_the_leaving_atom": 83}]}, {"point": "the products' complex", "molecules": "SiCH₅PO₄F₂ + SiH₄O + 3 H₂O", "free_energy_at_25_C_kJ_per_mol": {"ωB97M-V": 38.4, "PBE0-D3(BJ)": 30.5, "r²SCAN-D4": 29.1, "LC-ωPBE-D3(BJ)": 36.2, "ωB97M-V in C-PCM": 38.6}, "energy_without_thermal_terms_by_ωB97M-V_kJ_per_mol": -24.7, "centre": "Si2", "centre's_charge": 1.97, "centre's_neighbours": [{"atoms": "Si2–O5", "group": "OH(Si), which leaves", "length_ang": 3.961, "bond_order": 0, "charge": -0.9, "hydrogen_bonds_accepted": 1}, {"atoms": "Si2–C1", "group": "CH₃", "length_ang": 1.818, "bond_order": 0.85, "charge": -0.95}, {"atoms": "Si2–F3", "group": "F", "length_ang": 1.605, "bond_order": 0.64, "charge": -0.57, "hydrogen_bonds_accepted": 0}, {"atoms": "Si2–F4", "group": "F", "length_ang": 1.602, "bond_order": 0.65, "charge": -0.57, "hydrogen_bonds_accepted": 0}, {"atoms": "Si2–O11", "group": "O(P)", "length_ang": 1.632, "bond_order": 0.71, "charge": -0.97, "hydrogen_bonds_accepted": 0}]}], "barrier": {"at_25_C_kJ_per_mol": {"ωB97M-V": 68.4, "PBE0-D3(BJ)": 62.2, "r²SCAN-D4": 57.7, "LC-ωPBE-D3(BJ)": 64.8, "ωB97M-V in C-PCM": 71.2}, "range_over_the_methods_kJ_per_mol": 13.5, "that_range_as_percent_of_ωB97M-V's_barrier": 20, "by_ωB97M-V_it_runs": "from the separate reactants to saddle 2", "its_parts_by_ωB97M-V_kJ_per_mol": {"energy_in_a_vacuum": -74.4, "the_continuum": 76.2, "zero_point_energy": 3.6, "thermal_enthalpy": -5.9, "minus_T_times_entropy": 68.8}, "the_same_rise_by_the_structures'_B3LYP-D4_kJ_per_mol": 62.9}, "rates": [{"celsius": 25, "barrier_by_ωB97M-V_kJ_per_mol": 68.4, "log10_of_the_rate_per_second_with_1_mol_per_L_of_etchant": {"ωB97M-V": 0.8, "PBE0-D3(BJ)": 1.9, "r²SCAN-D4": 2.7, "LC-ωPBE-D3(BJ)": 1.4, "ωB97M-V in C-PCM": 0.3}, "log10_of_the_dilute_rate_constant_from_the_separate_reactants_by_ωB97M-V_L_per_mol_s": 0.8}, {"celsius": 80, "barrier_by_ωB97M-V_kJ_per_mol": 80.8, "log10_of_the_rate_per_second_with_1_mol_per_L_of_etchant": {"ωB97M-V": 0.9, "PBE0-D3(BJ)": 1.8, "r²SCAN-D4": 2.6, "LC-ωPBE-D3(BJ)": 1.4, "ωB97M-V in C-PCM": 0.5}}, {"celsius": 160, "barrier_by_ωB97M-V_kJ_per_mol": 98.7, "log10_of_the_rate_per_second_with_1_mol_per_L_of_etchant": {"ωB97M-V": 1.0, "PBE0-D3(BJ)": 1.8, "r²SCAN-D4": 2.5, "LC-ωPBE-D3(BJ)": 1.5, "ωB97M-V in C-PCM": 0.7}}], "another_path": {"mechanism": "associative: the centre takes a new group, and the bond breaks afterwards", "points": ["the reactants' complex", "saddle 1", "intermediate 1", {"point": "saddle 4", "what": "Between the two ends of its descents, Si2–O5 breaks, H22 moves from O9 to O5 and H26 moves from O12 to O13.", "unstable_mode_per_cm": "708i", "that_mode_mostly_changes": ["O9–H22", "O5–H22"], "free_energy_at_25_C_kJ_per_mol": {"ωB97M-V": 74.0, "PBE0-D3(BJ)": 64.9, "r²SCAN-D4": 58.2, "LC-ωPBE-D3(BJ)": 68.2, "ωB97M-V in C-PCM": 78.7}, "energy_without_thermal_terms_by_ωB97M-V_kJ_per_mol": 12.6, "centre": "Si2", "centre's_charge": 1.88, "centre's_neighbours": [{"atoms": "Si2–O5", "group": "OH(Si), which leaves", "length_ang": 1.908, "bond_order": 0.41, "charge": -0.92, "hydrogen_bonds_accepted": 0}, {"atoms": "Si2–C1", "group": "CH₃", "length_ang": 1.851, "bond_order": 0.8, "charge": -0.93, "angle_from_the_leaving_atom": 92}, {"atoms": "Si2–F3", "group": "F", "length_ang": 1.714, "bond_order": 0.5, "charge": -0.61, "hydrogen_bonds_accepted": 1, "angle_from_the_leaving_atom": 171}, {"atoms": "Si2–F4", "group": "F", "length_ang": 1.641, "bond_order": 0.6, "charge": -0.58, "hydrogen_bonds_accepted": 0, "angle_from_the_leaving_atom": 86}, {"atoms": "Si2–O11", "group": "O(P)", "length_ang": 1.681, "bond_order": 0.65, "charge": -0.98, "hydrogen_bonds_accepted": 0, "angle_from_the_leaving_atom": 88}], "other_changing_bonds": [{"atoms": "O5–H22", "length_ang": 1.19, "bond_order": 0.43}, {"atoms": "O9–H22", "length_ang": 1.227, "bond_order": 0.4}, {"atoms": "O12–H26", "length_ang": 1.399, "bond_order": 0.27}, {"atoms": "O13–H26", "length_ang": 1.081, "bond_order": 0.56}]}, "the products' complex"], "barrier_at_25_C_kJ_per_mol": {"ωB97M-V": 74.0, "PBE0-D3(BJ)": 64.9, "r²SCAN-D4": 58.2, "LC-ωPBE-D3(BJ)": 68.2, "ωB97M-V in C-PCM": 78.7}}, "net_reaction": {"about": "That bond's reaction with the neutral reagent, between separate molecules in the continuum with no explicit water, each at 1 mol/L but for water, which is pure. Against eight measured equilibria, ωB97M-V's net reactions are 28 kJ/mol (109%) too favourable for the four in which HF replaces a borate's OH, and 6 (47%) off on average for the rest.", "smiles": "C[Si](F)(F)O[SiH3] + O=P(O)(O)O >> C[Si](F)(F)OP(=O)(O)O + O[SiH3]", "free_energy_at_25_C_kJ_per_mol": {"ωB97M-V": 17.7, "PBE0-D3(BJ)": 17.2, "r²SCAN-D4": 17.8, "LC-ωPBE-D3(BJ)": 17.3, "CCSD(T)": 18.1, "ωB97M-V in C-PCM": 19.8}, "energy_without_thermal_terms_by_ωB97M-V_kJ_per_mol": 15.2}, "starts_in_the_search": 11340, "series": ["Si–OSiH₃, with F or CH₃ on the centre, in which what changes is the number of CH₃ groups on the centre", "Si(CH₃)F₂–OSiH₃ with each etchant"], "structures_ang": {"the separate cluster": ["C -0.012 0.998 1.955", "Si -0.721 0.014 0.593", "F -1.211 -1.431 1.115", "F -2.076 0.685 0.035", "O 0.274 -0.210 -0.646", "Si 0.730 -0.794 -2.125", "H 0.265 2.000 1.593", "H 0.892 0.505 2.346", "H -0.739 1.106 2.775", "H -0.249 -0.353 -3.145", "H 2.070 -0.247 -2.428", "H 0.777 -2.272 -2.069"], "the reactants' complex": ["C -0.286 2.338 -0.208", "Si -1.733 1.394 -0.783", "F -3.019 2.358 -0.915", "F -1.554 0.837 -2.282", "O -2.161 0.159 0.176", "Si -3.008 -1.281 0.167", "O 1.810 -3.202 -0.946", "P 1.467 -1.982 -0.184", "O 2.773 -1.272 0.339", "O 0.549 -2.325 1.050", "O 0.632 -0.901 -0.964", "O -0.256 -0.172 2.370", "O 1.813 0.475 -2.838", "O 2.300 0.770 1.878", "H 0.607 1.699 -0.205", "H -0.460 2.711 0.813", "H -0.108 3.199 -0.872", "H -4.433 -0.994 -0.111", "H -2.451 -2.167 -0.877", "H -2.847 -1.877 1.508", "H 1.116 -0.402 -1.698", "H 2.622 -0.444 0.911", "H 0.244 -1.542 1.600", "H -1.000 0.140 1.821", "H -0.610 -0.278 3.267", "H 2.779 0.383 -2.804", "H 1.566 0.171 -3.726", "H 2.289 1.613 1.400", "H 1.360 0.591 2.113"], "saddle 1": ["C 2.622 0.434 -1.519", "Si 1.515 1.071 -0.194", "F 1.627 0.490 1.327", "F 2.271 2.500 0.192", "O 0.041 1.692 -0.569", "Si -1.077 2.692 0.144", "O -1.619 -1.281 -1.832", "P -0.888 -1.395 -0.462", "O -1.006 -2.922 -0.135", "O -1.790 -0.604 0.562", "O 0.527 -0.913 -0.463", "O -0.953 0.851 -3.106", "O -0.500 -0.588 2.861", "O -0.422 -3.337 2.356", "H 3.121 -0.489 -1.186", "H 2.037 0.188 -2.417", "H 3.388 1.179 -1.779", "H -2.372 2.452 -0.527", "H -0.668 4.104 -0.047", "H -1.169 2.394 1.590", "H -1.367 -0.460 -2.391", "H -0.753 -3.154 0.828", "H -1.387 -0.533 1.481", "H -0.272 0.701 -3.782", "H -0.490 1.297 -2.368", "H -0.826 -0.127 3.650", "H 0.325 -0.137 2.603", "H -0.385 -2.411 2.689", "H 0.469 -3.695 2.495"], "intermediate 1": ["C 2.604 0.455 -1.422", "Si 1.320 0.903 -0.164", "F 1.444 0.374 1.399", "F 2.020 2.382 0.319", "O -0.113 1.646 -0.593", "Si -0.882 2.996 -0.010", "O -1.607 -1.377 -1.832", "P -0.877 -1.440 -0.469", "O -0.762 -2.962 -0.170", "O -1.828 -0.772 0.581", "O 0.485 -0.786 -0.495", "O -1.136 0.802 -3.058", "O -0.609 -0.731 2.891", "O -0.257 -3.430 2.296", "H 3.122 -0.467 -1.115", "H 2.120 0.244 -2.388", "H 3.349 1.251 -1.560", "H -2.281 2.919 -0.487", "H -0.255 4.234 -0.528", "H -0.855 2.999 1.471", "H -1.437 -0.522 -2.391", "H -0.528 -3.200 0.806", "H -1.450 -0.707 1.517", "H -0.454 0.710 -3.743", "H -0.692 1.248 -2.304", "H -0.971 -0.295 3.679", "H 0.192 -0.232 2.637", "H -0.321 -2.526 2.681", "H 0.657 -3.717 2.455"], "saddle 2": ["C -1.344 1.967 -0.450", "Si -0.314 0.939 0.699", "F 0.086 1.371 2.236", "F -1.651 0.081 1.373", "O 1.237 1.828 0.199", "Si 2.260 2.736 1.156", "O 1.318 -1.025 -2.154", "P 0.456 -1.502 -1.038", "O 1.010 -2.835 -0.446", "O -1.009 -1.732 -1.560", "O 0.373 -0.509 0.160", "O 1.921 1.469 -2.092", "O -2.582 -2.261 0.477", "O -0.567 -3.973 1.235", "H -2.375 1.600 -0.542", "H -1.371 3.005 -0.078", "H -0.880 1.999 -1.448", "H 2.927 1.897 2.177", "H 1.522 3.841 1.809", "H 3.279 3.295 0.236", "H 1.710 0.481 -2.230", "H 0.417 -3.300 0.253", "H -1.687 -1.991 -0.859", "H 1.351 1.970 -2.700", "H 1.581 1.681 -0.993", "H -2.427 -1.396 0.919", "H -3.542 -2.375 0.406", "H -0.312 -3.819 2.158", "H -1.388 -3.445 1.097"], "intermediate 2": ["C 2.838 0.605 -0.340", "Si 1.179 0.262 0.385", "F 0.457 1.318 1.396", "F 1.648 -0.717 1.677", "O 0.371 1.492 -1.009", "Si -0.411 2.964 -0.768", "O -1.331 -1.538 -2.188", "P -1.179 -1.427 -0.719", "O -1.334 -2.824 -0.013", "O -2.221 -0.433 -0.108", "O 0.244 -0.937 -0.286", "O 0.200 0.428 -3.330", "O -0.388 -2.489 2.447", "O -2.272 -0.455 2.461", "H 2.825 0.403 -1.422", "H 3.084 1.671 -0.209", "H 3.623 -0.002 0.131", "H -1.661 2.763 -0.005", "H -0.711 3.489 -2.118", "H 0.502 3.872 -0.045", "H 1.042 0.069 -3.651", "H -0.998 -2.831 0.936", "H -2.264 -0.397 0.917", "H -0.344 -0.358 -3.075", "H 0.363 1.102 -1.961", "H -0.221 -3.196 3.090", "H 0.460 -2.016 2.324", "H -1.885 0.351 2.838", "H -1.617 -1.169 2.644"], "saddle 3": ["C 2.844 0.616 -0.301", "Si 1.228 0.190 0.458", "F 0.445 1.265 1.378", "F 1.679 -0.779 1.728", "O 0.377 1.583 -1.107", "Si -0.430 3.016 -0.838", "O -1.327 -1.524 -2.170", "P -1.161 -1.414 -0.704", "O -1.303 -2.811 0.000", "O -2.188 -0.419 -0.076", "O 0.274 -0.919 -0.295", "O 0.164 0.401 -3.425", "O -0.424 -2.554 2.482", "O -2.223 -0.443 2.487", "H 2.820 0.415 -1.382", "H 3.052 1.688 -0.164", "H 3.655 0.033 0.158", "H -1.695 2.781 -0.105", "H -0.726 3.625 -2.157", "H 0.446 3.909 -0.048", "H 1.002 0.030 -3.741", "H -0.988 -2.824 0.956", "H -2.224 -0.386 0.952", "H -0.362 -0.372 -3.104", "H 0.342 1.169 -2.027", "H -0.340 -3.297 3.101", "H 0.459 -2.143 2.420", "H -1.799 0.348 2.856", "H -1.597 -1.182 2.668"], "the products' complex": ["C 1.009 -2.789 -0.569", "Si -0.509 -1.806 -0.754", "F -0.371 -0.679 -1.887", "F -1.762 -2.690 -1.219", "O 2.116 1.112 -0.222", "Si 2.550 1.000 -1.818", "O -0.388 1.371 0.682", "P -0.858 0.231 1.525", "O -2.241 0.419 2.195", "O 0.075 -0.148 2.705", "O -0.994 -1.072 0.621", "O -4.061 1.111 0.569", "O -2.271 1.969 -1.281", "O 2.515 -0.386 2.019", "H 1.290 -3.257 -1.525", "H 1.832 -2.141 -0.233", "H 0.854 -3.578 0.184", "H 3.904 1.589 -1.944", "H 1.589 1.745 -2.666", "H 2.603 -0.416 -2.254", "H 1.171 1.279 0.036", "H -3.016 0.715 1.563", "H 1.081 -0.246 2.468", "H -3.513 1.459 -0.185", "H -4.590 1.863 0.879", "H -1.513 1.798 -0.677", "H -2.153 1.342 -2.011", "H 3.123 0.069 2.622", "H 2.530 0.137 1.178"], "saddle 4": ["C 0.195 1.136 -2.448", "Si 0.612 1.218 -0.646", "F -0.768 2.103 -0.145", "F 1.565 2.427 -0.079", "O 2.238 0.258 -0.918", "Si 3.755 0.856 -1.270", "O 0.131 -1.905 2.031", "P 0.359 -1.563 0.588", "O 1.738 -1.894 0.016", "O -0.690 -2.270 -0.357", "O 0.141 -0.014 0.396", "O -2.589 0.801 1.503", "O -1.328 -0.307 3.326", "O -3.199 -1.543 0.151", "H -0.763 1.619 -2.682", "H 0.150 0.081 -2.761", "H 0.988 1.614 -3.044", "H 4.548 -0.270 -1.816", "H 4.416 1.381 -0.053", "H 3.624 1.931 -2.278", "H -0.696 -0.977 2.835", "H 2.121 -0.855 -0.514", "H -1.649 -2.050 -0.160", "H -1.949 1.273 0.928", "H -2.886 0.024 0.971", "H -1.872 0.220 2.554", "H -0.771 0.335 3.801", "H -3.737 -1.469 -0.655", "H -3.684 -2.160 0.724"]}, "run_times": ["search by a learned potential (OrbMol-v2) plus a model of solvation (29 atoms): 1,029 s on 32 vCPUs (Intel Xeon).", "convergence of saddles, with the descents to their ends, by B3LYP-D4 in C-PCM water, in PySCF, 4 runs (29 atoms): 581 to 1,010 s each on 16 vCPUs (AMD EPYC, Intel Xeon).", "relaxation of the lowest candidates by B3LYP-D4 in C-PCM water, in PySCF, 4 runs (29 atoms): 497 to 662 s each on 16 vCPUs (AMD EPYC, Intel Xeon).", "vibrations by B3LYP-D4 in C-PCM water, in PySCF, 8 runs (29 atoms): 639 to 945 s each on 32 vCPUs (AMD EPYC, Intel Xeon).", "search by a learned potential (OrbMol-v2) plus a model of solvation, 3 runs (12 to 17 atoms): 84 to 428 s each on 16 vCPUs (AMD EPYC, Intel Xeon).", "relaxation of the lowest candidates by B3LYP-D4 in C-PCM water, in PySCF, 5 runs (6 to 17 atoms): 17 to 420 s each on 4 vCPUs (AMD EPYC).", "vibrations by B3LYP-D4 in C-PCM water, in PySCF, 3 runs (6 to 12 atoms): 21 to 296 s each on 4 vCPUs (AMD EPYC).", "vibrations by B3LYP-D4 in C-PCM water, in PySCF, 2 runs (14 to 17 atoms): 141 to 212 s each on 16 vCPUs (AMD EPYC).", "search by a learned potential (OrbMol-v2) plus a model of solvation, 2 runs (6 to 8 atoms): 18 to 161 s each on 4 vCPUs (AMD EPYC).", "def2-TZVPD single points in PySCF, in four functionals in SMD water, and in ωB97M-V also in C-PCM and a vacuum, 8 runs (29 atoms): 657 to 1,129 s each on 8 vCPUs (AMD EPYC, Intel Xeon).", "def2-TZVPD single points in PySCF, in four functionals in SMD water, and in ωB97M-V also in C-PCM and a vacuum, 5 runs (6 to 17 atoms): 39 to 276 s each on 4 vCPUs (AMD EPYC)."]}